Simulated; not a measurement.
{"formula": "ErAuSn", "space_group": "P6_3mc", "property": "band gap", "method": {"name": "HSE06, without phonons or spin–orbit coupling", "program": "our DFT code", "known_error": "In our tests HSE06 closed several narrow gaps, of up to 0.3 eV, and an optical one of 0.75 eV. A zero can also be false where the real crystal has a lower symmetry."}, "notes": ["The remaining notes are on the crystal's structure and ground state.", "Er is calculated as trivalent, with its 4f electrons held in the core, so their moment and levels are left out. Its PAW file is pslibrary's, regenerated with an added f projector that was set by agreement with VASP.", "The ground state's values with spin–orbit coupling are our DFT code's without it, plus the changes that VASP finds in r²SCAN, since our DFT code can't add it with our PAW files that hold 4f electrons in the core."], "values": {"band_gap_eV": 0.0}, "structure": {"cell": {"a": 4.638, "c": 7.413}, "sites": [["Er", "2a", 0, 0, 0], ["Au", "2b", "1/3", "2/3", 0.1645], ["Sn", "2b", "1/3", "2/3", 0.7728]], "relaxed_in": "r²SCAN", "starting_structure": "a calculated one from the Open Quantum Materials Database"}, "ground_state": {"method": "r²SCAN", "program": "our DFT code", "energy_above_hull_meV_per_atom": 70, "band_gap_eV": 0.0, "band_gap_with_spin_orbit_eV": 0.0, "magnetic_order_without_4f_moments": "none"}, "notes_on_the_results": {"notes": ["The remaining notes are on the crystal's structure and ground state.", "The crystal lies 70 meV per atom above another structure of this formula, a measured one (COD 1510129) in space group F-43m."]}, "run_times": {"this_property": ["Our DFT code, HSE06 single point with band energies (6 atoms, 144 k-points, bands at 1 k-point): 45 s on 16 vCPUs (AMD EPYC)."]}}